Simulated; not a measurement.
{"formula": "BaAgP", "space_group": "P6_3/mmc", "property": "Seebeck coefficient against doping and temperature", "of": {"carriers": "holes"}, "method": {"name": "Boltzmann equation at a constant relaxation time, on HSE06's bands with spin–orbit coupling, as our own script fitted them to its levels and r²SCAN's", "program": "The DFT code and BoltzTraP2 26.3.1", "known_error": "In our tests on 16 doped crystals with gaps under 1 eV in r²SCAN, it missed 66 measured coefficients by 20 μV/K in the median, and nine in ten by under 70. Our checks add no k-points between the lines that a note describes, so a value can occasionally be off by several times what they show, above all where many bands cross near an edge, as in a supercell."}, "notes": ["Each mass is that of one parabolic band with as many holes and the same conductivity or Seebeck coefficient. Those are of the holes alone, and count the undoped crystal's own among them.", "The values without an axis are for grains of all orientations side by side.", "While one sign of carrier conducts, the coefficient depends on how the relaxation time changes with energy, and not on its length. The second set of values has scattering in proportion to the density of states, which in doped crystals missed measurements by more, nearly always falling short, and sometimes had the wrong sign.", "The highest power factor is sought among the dopings of 10¹⁷ to 10²¹ per cm³ that give the coefficient the carriers' own sign, and leave the Fermi level within 0.5 eV of the gap.", "Doping only moves the Fermi level in the static crystal's bands, which is crude at 10²¹ per cm³. Phonon drag and polarons are left out, and whether the crystal can be so doped or so heated isn't calculated."], "caution": "Some of these results are doubtful; see the notes after them.", "values": {"net_doping_per_cm3": [1e+18, 1e+19, 1e+20, 1e+21], "seebeck_coefficient_microvolt_per_K": {"300 K": [386, 200, 62, null], "600 K": [479, 285, 115, null], "900 K": [367, 336, 158, null]}, "seebeck_coefficient_with_scattering_by_density_of_states_microvolt_per_K": {"300 K": [326, 150, 32, null], "600 K": [422, 230, 68, null], "900 K": [418, 277, 99, null]}, "seebeck_coefficient_by_axis_microvolt_per_K": {"a": {"300 K": [387, 200, 62, null], "600 K": [480, 286, 116, null], "900 K": [376, 337, 160, null]}, "c": {"300 K": [381, 194, 57, null], "600 K": [469, 276, 106, null], "900 K": [273, 319, 142, null]}}, "conductivity_over_relaxation_time_1e18_per_ohm_m_s": {"300 K": [0.12, 1.2, 11, null], "600 K": [0.12, 1.2, 11, null], "900 K": [0.17, 1.1, 9.8, null]}, "conductivity_over_relaxation_time_by_axis_1e18_per_ohm_m_s": {"a": {"300 K": [0.17, 1.7, 15, null], "600 K": [0.16, 1.6, 15, null], "900 K": [0.24, 1.5, 14, null]}, "c": {"300 K": [0.032, 0.31, 2.6, null], "600 K": [0.029, 0.28, 2.4, null], "900 K": [0.044, 0.25, 2.2, null]}}, "undoped_seebeck_coefficient_microvolt_per_K": {"600 K": 274, "900 K": 193}, "undoped_seebeck_coefficient_with_scattering_by_density_of_states_microvolt_per_K": {"600 K": 584, "900 K": 417}, "undoped_seebeck_coefficient_by_axis_microvolt_per_K": {"a": {"600 K": 306, "900 K": 210}, "c": {"600 K": 3, "900 K": 34}}, "undoped_conductivity_over_relaxation_time_1e18_per_ohm_m_s": {"600 K": 0.0056, "900 K": 0.12}, "undoped_conductivity_over_relaxation_time_by_axis_1e18_per_ohm_m_s": {"a": {"600 K": 0.0075, "900 K": 0.16}, "c": {"600 K": 0.0018, "900 K": 0.034}}, "undoped_carriers_of_each_sign_per_cm3": {"600 K": 3.4e+16, "900 K": 7.9e+17}, "fermi_level_below_the_valence_band_top_eV": {"300 K": [-0.04, 0.03, 0.17, null], "600 K": [-0.15, -0.03, 0.15, null], "900 K": [-0.26, -0.1, 0.12, null]}, "conductivity_mass_in_electron_masses": {"300 K": [0.23, 0.23, 0.25, null], "600 K": [0.24, 0.24, 0.27, null], "900 K": [0.26, 0.27, 0.29, null]}, "seebeck_mass_in_electron_masses": {"300 K": [0.43, 0.44, 0.45, null], "600 K": [0.45, 0.45, 0.46, null], "900 K": [0.46, 0.46, 0.47, null]}, "highest_power_factor_over_relaxation_time_1e10_W_per_m_K2_s": {"300 K": 5.5, "600 K": 14, "900 K": 25}, "doping_at_that_power_factor_per_cm3": {"300 K": 3e+19, "600 K": 7e+19, "900 K": 1e+20}, "seebeck_coefficient_at_that_power_factor_microvolt_per_K": {"300 K": 132, "600 K": 139, "900 K": 148}, "gap_of_these_bands_eV": 0.74}, "structure": {"cell": {"a": 4.482, "c": 8.865}, "sites": [["Ba", "2a", 0, 0, 0], ["Ag", "2c", "1/3", "2/3", 0.25], ["P", "2d", "1/3", "2/3", 0.75]], "relaxed_in": "r²SCAN+rVV10", "starting_structure": "a measured one from the Crystallography Open Database"}, "ground_state": {"method": "r²SCAN+rVV10", "program": "dft", "energy_above_hull_meV_per_atom": 0, "magnetic_order": "none"}, "notes_on_the_results": {"notes": ["The bands are r²SCAN's, corrected by a fit to HSE06's own levels at 52 k-points. Near the edges the fit misses a point that is left out of it by about 3 meV, on average.", "The bands have a gap of 0.74 eV, against a gap of 0.39 eV in r²SCAN with spin–orbit coupling.", "Within 0.3 eV of their top, the valence bands have maxima at Γ (one valley, shared by 2 bands).", "The sums count the calculated bands' states within 1.2 eV of the band edges, with BoltzTraP2's limit on the Fermi function's argument (fd._FD_XMAX) set to 60. For the second set, our script finds the mean squared velocity at each energy in bins of 0.005 meV, on up to eight randomly shifted k-meshes.", "BoltzTraP2 interpolated the bands from 298 k-points that symmetry leaves distinct, and misses further points near the edges by about 2 meV. The crystal's lattice planes lie up to 8.9 Å apart, so each k-point near a band edge was put on a line of 20 across the zone, at right angles to those planes. As a check, the sums were repeated with lines of half as many, and with a Fourier series that is smoother from one line to the next, each time with other random shifts. That changes the given tables of Seebeck coefficients and conductivities by 3% or less, with a coefficient's size taken as at least 86 μV/K and at most 500.", "The undoped crystal's own electrons and holes change the coefficient by 10 μV/K or more up to 10¹⁸ per cm³ at 900 K, and the second set's often at heavier doping and lower temperature too. Those values hang on the gap, and on giving electrons and holes the same relaxation time.", "The undoped values hang on the gap, and the coefficient above all on the assumption that electrons and holes have the same relaxation time. At 600 K they hold only for a perfect crystal, since a real one's defects can outnumber so few carriers. At 300 K so few carriers cross the gap that they aren't given.", "A null Seebeck coefficient at one doping is where the Fermi level would lie over 0.5 eV beyond the gap, which wasn't calculated.", "The remaining notes are on the crystal's structure and ground state.", "In r²SCAN+rVV10, a gap as narrow as this crystal's is often half the real one, or less."]}, "run_times": {"this_property": ["r²SCAN single point, 2 runs (6 atoms): 4 s (75 k-points) and 5 s (405 k-points) on 4 vCPUs (Intel Xeon 6975P-C).", "r²SCAN single point with band energies, 2 runs (6 atoms, 196 k-points): 7 s (bands at 8 k-points) and 10 s (bands at 77 k-points) on 4 vCPUs (Intel Xeon).", "r²SCAN+SOC single point with band energies, 5 runs (6 atoms, 196 k-points): from 7 s (bands at 36 k-points) to 1.9 min (bands at 97 k-points) on 16 vCPUs, summing to 3.7 min.", "r²SCAN+SOC single point with band energies, 2 runs (6 atoms, 196 k-points): 13 s (bands at 10 k-points) and 16 s (bands at 9 k-points) on 4 vCPUs (AMD EPYC).", "Gaussian-process model of a hybrid's correction to the bands, 4 runs: 1 to 2 s each on 4 vCPUs (Intel Xeon), summing to 5 s.", "HSE06+SOC single point with band energies, 3 runs (6 atoms, 75 k-points, light settings): from 67 s (bands at 12 k-points) to 89 s (bands at 18 k-points) on 16 vCPUs (AMD EPYC), summing to 3.9 min.", "BoltzTraP2, band interpolation and Boltzmann transport, 3 runs (6 atoms, 7 bands): from 19 s to 35 s (both of those: 298 irreducible k-points) on 4 vCPUs (AMD EPYC), summing to 82 s.", "BoltzTraP2, band interpolation and search for valleys (6 atoms, 7 bands, 111 irreducible k-points): 13 s on 4 vCPUs (AMD EPYC).", "Together these used 2.2 vCPU-hours."]}}